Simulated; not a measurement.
{"formula": "VAs2O7", "space_group": "P2_1", "property": "piezoelectric response", "method": {"name": "r²SCAN+U (U = 1 eV on V), from the Berry phases and stresses of strained cells, the Born charges and the vibrations at Γ, at 0 K, with those charges from Berry phases, and with the electronic permittivity in HSE06, in its magnetic order", "program": "dft", "known_error": "In our tests of r²SCAN on three crystals like wurtzite, d₃₃ was 2 to 20% from the measured one, and a soft crystal's coefficients, or those whose electrons' and atoms' parts largely cancel, can be much further off; none of those tests was on a magnet."}, "notes": ["Perturbation theory here doesn't take r²SCAN with spin, so the electronic permittivity, on which k² and g rest in part, is HSE06's. In our tests HSE06's electronic permittivity was 5% below the measured one in MnO, and 7 to 25% below PBEsol+U's in four oxides.", "The coefficients are the independent ones of one domain, in Voigt's notation, with x along a and y in the plane of a and b. e is for a held strain, and d for a free crystal. Both change sign in the inverted crystal.", "The remaining notes are on the crystal's structure and ground state.", "r²SCAN+U can choose the wrong magnetic order, or give one to a crystal that really has none.", "A U can give moments to a compound with one d electron that really has none, as it does the metal SrVO₃, and VO₂, whose ions really pair."], "values": {"largest_longitudinal_e_C_per_m2": 0.38, "largest_longitudinal_d_pC_per_N": 5.5, "largest_shear_d_pC_per_N": 13.1, "size_of_hydrostatic_d_pC_per_N": 3.7, "largest_longitudinal_g_mV_m_per_N": 59.5, "largest_thickness_coupling_k2_percent": 1.5, "largest_shear_thickness_coupling_k2_percent": 3.6, "largest_clamped_film_e31f_C_per_m2": 0.36, "largest_harvesting_figure_GPa": 1.2, "e_C_per_m2": {"e14": 0.04, "e16": 0.2, "e21": -0.32, "e22": 0.03, "e23": -0.25, "e25": -0.03, "e34": -0.38, "e36": -0.05}, "d_pC_per_N": {"d14": 3.5, "d16": 6.5, "d21": -2.1, "d22": 4.0, "d23": -5.6, "d25": -3.7, "d34": -9.9, "d36": -6.0}, "elastic_constants_GPa": {"C11": 155, "C12": 38.3, "C13": 45.2, "C22": 81.4, "C23": 54.7, "C33": 81.8, "C44": 51.6, "C55": 32.5, "C66": 42.7, "C15": -26.8, "C25": -25.2, "C35": -23.4, "C46": -21.2}}, "structure": {"cell": {"a": 4.957, "b": 7.979, "c": 7.265, "beta": 106.88}, "sites": [["V", "2a", 0.2124, 0, 0.2274], ["As", "2a", 0.2184, 0.2722, 0.5931], ["As", "2a", 0.4031, 0.6749, 0.009], ["O", "2a", 0.1099, 0.1698, 0.386], ["O", "2a", 0.0715, 0.8218, 0.3415], ["O", "2a", 0.156, 0.5277, 0.9537], ["O", "2a", 0.2818, 0.8677, 0.0233], ["O", "2a", 0.397, 0.1206, 0.7576], ["O", "2a", 0.3817, 0.1791, 0.1317], ["O", "2a", 0.4179, 0.4414, 0.594]], "relaxed_in": "r²SCAN+U (U = 1 eV on V)", "starting_structure": "a calculated one from the Open Quantum Materials Database"}, "ground_state": {"method": "r²SCAN+U", "program": "dft", "energy_above_hull_meV_per_atom": 7, "magnetic_order": "antiferromagnetic"}, "notes_on_the_results": {"notes": ["The longitudinal e is largest in size along (x, y, z) = (0.00, 0.57, 0.82), at −0.38 C/m². Of that, +0.24 comes from the electrons with the atoms held, and −0.62 from the atoms' shifts.", "A plate's most nearly longitudinal thickness vibration has a coupling k² of up to 1.5%, with the plate's normal along (x, y, z) = (0.30, 0.39, 0.87). Along it, the static permittivity with the cell held is 9.5, and the stiffness against stretching is 73 GPa. A shear thickness vibration's k² is up to 3.6%, with the normal along (x, y, z) = (0.21, 0.00, 0.98). Its motion is along (x, y, z) = (0.00, 1.00, 0.00), with an e of 0.36 C/m² in size and a stiffness at zero field of 42.5 GPa. The static permittivity along that normal is 9.1.", "In a film that its substrate holds in the plane, the transverse coefficient e₃₁,f, which is the charge on its faces for a stretch in the plane, is up to 0.36 C/m² in size, with the film's normal along (x, y, z) = (−0.25, 0.94, 0.23). With that normal, e₃₁,f is −0.36 C/m² for a stretch along (x, y, z) = (0.96, 0.21, 0.18), against −0.24 for one across that. Of the −0.36, +0.03 comes from the electrons with the atoms held, and −0.39 from the atoms' shifts, to which the vibration at 209 cm⁻¹ (73% O, 17% V and 10% As, by kinetic energy) gives −0.25. The harvesting figure e₃₁,f²/ε is up to 1.2 GPa, with the normal along (x, y, z) = (0.29, 0.53, 0.80), where e₃₁,f is 0.33 C/m² in size and the film's relative permittivity is 10.1.", "In size, the largest longitudinal d is 5.5 pC/N, along (x, y, z) = (0.13, 0.52, 0.85). The largest voltage coefficient g of a plate with electrodes on its faces, which is d over the free crystal's permittivity, both along its normal, is 59.5 mV m/N, along (x, y, z) = (0.20, 0.49, 0.85). The largest shear coefficient of any cut is 13.1 pC/N in size, with the field along (x, y, z) = (−0.65, 0.00, 0.76), and the shear in the plane normal to the field. The hydrostatic coefficient, which is the polarisation that an equal pressure on all sides gives, is 3.7 pC/N in size. For a field along the polar axis, in whichever sense gives the larger result, the least of the three principal strain coefficients is −4.0 pC/N.", "For comparison, the crystal was relaxed again and calculated wholly in PBEsol, with a U of 2.4 eV on V. Its volume there is 0.6% larger. Its gap on the k-mesh is then 1.42 eV. That gives a largest longitudinal e of 0.38 C/m² and d of 6.4 pC/N. That relaxation, and any run in PBEsol with phonons or Berry phases, count in this record's times, but not in its values."]}, "run_times": {"this_property": ["r²SCAN+U finite-difference Γ-point phonons with their ground state (40 atoms, 54 k-points, spin-polarised): 58 min on 16 vCPUs (AMD EPYC).", "r²SCAN+U single point with Berry-phase polarisation, 70 runs (40 atoms, 100 k-points, spin-polarised): 57 s to 3.8 min each on 16 vCPUs, summing to 2.9 h.", "HSE06 single point (40 atoms, 16 k-points, spin-polarised): 30 min on 16 vCPUs (AMD EPYC).", "HSE06 DFPT permittivity and Born charges with their ground state (40 atoms, 16 k-points, further k-points of its own for the field's response, spin-polarised): 17 min on 32 vCPUs (AMD EPYC).", "PBEsol+U single point, 3 runs (40 atoms, spin-polarised): from 18 s (24 k-points) to 40 s (72 k-points) on 16 vCPUs (AMD EPYC), summing to 76 s.", "PBEsol+U search for the lowest filling of the orbitals (40 atoms, 6 k-points, spin-polarised, light settings): 5.0 min on 4 vCPUs (Intel Xeon).", "PBEsol+U relaxation (40 atoms, 24 k-points, spin-polarised, 8 steps): 45 s on 16 vCPUs (AMD EPYC).", "PBEsol+U single point with band energies, 2 runs (40 atoms, 72 k-points, spin-polarised): 62 s (bands at 36 k-points) and 1.7 min (bands at 56 k-points) on 16 vCPUs (AMD EPYC).", "PBEsol+U DFPT Γ-point phonons, permittivity and Born charges with their ground state (40 atoms, 54 k-points, further k-points of its own for the field's response, spin-polarised): 14 min on 16 vCPUs (AMD EPYC).", "PBEsol+U single point with Berry-phase polarisation, 9 runs (40 atoms, 100 k-points, spin-polarised): 43 to 85 s each on 16 vCPUs (AMD EPYC), summing to 9.6 min.", "Together these used 87 vCPU-hours."]}}